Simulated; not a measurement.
{"material": "amorphous SiO₂/largely crystalline HfO₂ with an oxide layer of 75% Ta and 25% Ba", "family": "dipole layers between amorphous silica and largely crystalline hafnia", "design": {"dopant": "Ta", "codopant": "Ba", "share": 25}, "added_cations_1e14_per_cm2": {"Ba": 1.81, "Ta": 5.44}, "method": "Learned potentials made this structure. NEP89 quenched the two films, and PET-MAD relaxed them, and then, with every mass set to 25 u, melted the middle of the stack at 5000 K, held it at 3200 K for 4.5 ps, cooled it to 1400 K in 9 ps and then to 100 K, and relaxed it. r²SCAN at 500 eV (PAW, Γ point, dipole correction) then relaxed it for up to 12 steps, towards 0.12 eV/Å. Atoms tagged 0 stayed where the potentials put them, and those tagged 2 moved as one body. The undoped stacks' and crystalline oxides' values were calculated beforehand in the DFT code, with the same PAW files. A threshold shift is the vacuum step of a blank, which is the same stack with a layer of HfO₂, less this stack's.", "check_against_measurements": "This method missed its check: for six elements, differences between mean shifts were 0.32 V off, where 0.25 was allowed and predicting no change gives 0.44. That supports a large change's direction, and not its size. The other quantities are unchecked. No measured shift was compared for Ba.", "limits": "There is no silicon channel, gate metal or fixed charge, and the layer was put at the interface by hand. The potentials have no explicit long-range electrostatics. PET-MAD's energies favour large dipoles more than r²SCAN's do, so it probably exaggerates differences between layers. The slab's free faces can set its gap. The melt's height is fixed by an assumed volume for each oxide, which the added thickness mostly repeats.", "note": "This is one small glass. Its step scatters from glass to glass by 0.6 to 1.2 V, depending on the layer, so only the mean of many is a prediction. A state's shares are as the DFT code divides it among the atoms, and another division would give other shares.", "zero_of_the_shifts": "The blank only adds HfO₂ to HfO₂, which should shift nothing, yet its vacuum step lies 0.26 ± 0.05 V from that of the stack with no layer, for an unknown cause. So the zero of these shifts is unsure by about that much, and those from the blank were mostly more negative than the measured ones.", "threshold_shift_of_all_cells_V": {"mean": -0.51, "standard_error": 0.082, "cells": 127, "mean_from_the_stack_with_no_layer": -0.246}, "r2SCAN": {"vacuum_step_hafnia_less_silica_eV": -0.515, "slab_gap_eV": 3.775, "highest_filled_state_shares": {"O": 0.95, "Si": 0.0, "Hf": 0.05, "Ta": 0.0, "Ba": 0.0}, "lowest_empty_state_shares": {"O": 0.46, "Si": 0.0, "Hf": 0.54, "Ta": 0.0, "Ba": 0.0}, "threshold_shift_V": -1.326, "largest_force_left_eV_per_angstrom": 0.107, "dopants": {"Ba": {"effective_coordination_number": 5.35, "oxygen_bond_angstrom": 2.712, "share_of_its_oxygens_on_Si": 0.38, "share_of_its_oxygens_on_Hf": 0.31}, "Ta": {"effective_coordination_number": 4.91, "oxygen_bond_angstrom": 1.932, "share_of_its_oxygens_on_Si": 0.16, "share_of_its_oxygens_on_Hf": 0.52}}, "Si_O_Si_bridges": 46, "oxygens_on_one_Si": 4, "O_O_bonds": 0}, "structure_from_the_learned_potentials": {"cell_angstrom": [10.5, 10.5, 30.0], "elements": "O Si O Si O O Si Si O Si O Si O O O O Si O O O O Si Si O O O Si O O O O O Si O O O O Si O O O O Si O O Si Si Si O O O Si O O Si O O O O O O Si Si O O O O O Si Si Si Si O Hf O O Hf O O O Hf Hf O O O Hf O Hf O Hf O O Hf O O O O Hf O O O O O Hf Hf O O Hf Hf O O Hf Hf O Hf O O Hf O O O O O O O O Hf O Hf O Hf O O O O O O Hf O O O Hf Hf Hf O Ta Ta Ta Ba Ta O O O O O O O O O O O Ta O O O O O Ba Ta", "tags": "0011100001111100010101111001100101010111011010111111001101100000000000111122222221121211112122221211111121212222222221211112222111221212111121111111111111111111111111111", "positions_angstrom": [[10.264, 2.8, 5.47], [2.263, 7.018, 7.015], [1.61, 7.328, 13.466], [7.094, 0.225, 12.075], [4.15, 7.248, 10.687], [3.798, 2.827, 8.26], [10.419, 5.594, 7.51], [8.931, 3.667, 5.979], [3.517, 6.931, 6.012], [5.036, 5.905, 10.669], [5.815, 2.404, 9.629], [4.428, 3.305, 9.597], [8.646, 3.947, 11.931], [4.327, 0.668, 10.549], [2.628, 7.058, 8.595], [5.298, 7.05, 7.835], [6.586, 6.3, 8.428], [7.732, 9.348, 12.518], [7.691, 7.498, 8.493], [9.087, 6.347, 10.594], [1.378, 5.684, 6.831], [1.044, 0.713, 12.384], [4.213, 1.204, 12.119], [9.276, 2.39, 9.998], [0.612, 0.284, 10.9], [4.754, 1.205, 6.318], [3.985, 2.627, 6.655], [6.934, 0.165, 10.469], [0.708, 10.053, 13.459], [5.816, 10.239, 8.289], [1.142, 0.468, 6.1], [4.829, 0.364, 16.427], [9.658, 3.0, 8.54], [4.392, 2.658, 12.968], [2.437, 2.69, 6.107], [2.438, 4.668, 13.031], [10.167, 6.987, 8.287], [8.979, 5.552, 12.005], [4.506, 4.902, 9.482], [5.558, 0.459, 12.739], [7.506, 3.908, 5.193], [1.826, 8.598, 10.579], [5.707, 0.727, 9.627], [3.308, 9.922, 7.41], [0.14, 2.1, 12.436], [5.055, 7.336, 6.248], [0.623, 9.495, 9.967], [9.07, 7.427, 9.39], [6.512, 6.06, 10.062], [8.078, 1.498, 12.325], [9.643, 8.826, 9.967], [1.462, 5.971, 12.614], [1.452, 8.335, 6.506], [1.031, 9.946, 8.507], [2.599, 7.252, 10.182], [3.36, 3.16, 10.845], [5.306, 8.948, 6.024], [1.86, 6.082, 11.018], [4.872, 5.018, 12.036], [5.923, 6.235, 5.383], [10.247, 4.506, 8.692], [1.723, 9.815, 7.085], [6.281, 4.722, 5.954], [6.855, 5.044, 7.443], [4.933, 3.802, 6.026], [8.547, 2.899, 7.362], [9.44, 5.187, 6.289], [0.447, 2.175, 7.955], [0.943, 2.064, 6.386], [4.836, 10.209, 6.983], [3.646, 3.941, 12.27], [9.215, 2.458, 11.64], [4.388, 9.93, 21.207], [0.39, 0.241, 17.481], [0.67, 6.343, 24.744], [0.665, 8.784, 24.806], [9.419, 2.397, 24.383], [2.416, 6.392, 22.785], [4.165, 6.342, 24.742], [2.417, 1.144, 22.801], [2.416, 7.638, 24.374], [8.373, 3.129, 17.732], [0.688, 6.725, 19.172], [9.416, 9.117, 22.992], [3.592, 3.01, 17.073], [5.919, 2.396, 24.383], [6.103, 7.982, 19.907], [5.72, 0.807, 20.335], [6.61, 9.391, 14.939], [2.303, 6.003, 20.353], [5.913, 6.396, 22.784], [9.392, 10.353, 18.867], [0.669, 4.979, 23.267], [2.417, 3.862, 22.986], [7.668, 8.785, 24.807], [0.667, 3.541, 24.802], [7.6, 10.456, 21.072], [9.416, 7.64, 24.376], [8.065, 4.754, 16.612], [1.79, 5.357, 16.77], [3.009, 7.971, 20.52], [4.323, 5.626, 21.041], [1.576, 9.196, 18.371], [9.357, 6.052, 20.379], [4.167, 10.231, 23.283], [0.789, 10.212, 21.12], [9.42, 6.392, 22.788], [9.564, 0.62, 20.722], [7.668, 10.232, 23.286], [5.918, 3.867, 22.988], [7.668, 1.099, 24.76], [2.417, 2.394, 24.384], [0.667, 10.231, 23.284], [9.421, 3.862, 22.984], [7.67, 4.979, 23.265], [0.67, 1.097, 24.76], [4.165, 8.783, 24.804], [2.477, 9.903, 20.015], [4.168, 1.097, 24.759], [10.132, 7.046, 16.539], [7.628, 5.093, 21.09], [4.96, 2.583, 20.617], [1.775, 1.314, 18.788], [5.918, 9.121, 22.996], [7.67, 3.542, 24.798], [5.918, 1.148, 22.801], [5.916, 7.639, 24.374], [2.062, 0.619, 16.25], [7.838, 8.786, 19.272], [9.639, 4.438, 18.879], [4.167, 4.978, 23.267], [2.416, 9.117, 22.992], [7.209, 2.786, 19.306], [9.418, 1.143, 22.802], [9.28, 7.872, 14.108], [7.665, 6.344, 24.738], [4.044, 0.412, 19.03], [0.743, 3.242, 19.093], [0.63, 5.162, 21.146], [9.104, 8.001, 20.556], [4.166, 3.54, 24.8], [5.982, 4.186, 20.18], [6.816, 10.455, 16.635], [4.903, 7.702, 21.266], [10.432, 5.505, 12.713], [0.334, 8.601, 14.649], [3.405, 1.205, 17.364], [1.486, 7.078, 17.441], [3.93, 8.974, 14.447], [7.197, 7.945, 13.764], [10.282, 2.37, 20.52], [8.091, 6.629, 18.711], [7.816, 8.642, 17.227], [7.782, 6.15, 12.878], [7.083, 6.83, 15.426], [3.216, 6.708, 18.291], [1.856, 8.19, 15.895], [7.576, 1.76, 16.455], [10.11, 9.81, 15.926], [10.215, 2.241, 17.553], [2.699, 0.793, 12.577], [3.721, 4.964, 17.376], [4.47, 5.409, 15.816], [2.448, 4.323, 19.235], [5.303, 4.824, 18.462], [6.594, 10.463, 18.672], [5.532, 7.559, 13.181], [6.43, 4.429, 14.465], [8.322, 6.69, 16.841]]}, "structure_after_r2SCAN": {"cell_angstrom": [10.5, 10.5, 30.0], "elements": "O Si O Si O O Si Si O Si O Si O O O O Si O O O O Si Si O O O Si O O O O O Si O O O O Si O O O O Si O O Si Si Si O O O Si O O Si O O O O O O Si Si O O O O O Si Si Si Si O Hf O O Hf O O O Hf Hf O O O Hf O Hf O Hf O O Hf O O O O Hf O O O O O Hf Hf O O Hf Hf O O Hf Hf O Hf O O Hf O O O O O O O O Hf O Hf O Hf O O O O O O Hf O O O Hf Hf Hf O Ta Ta Ta Ba Ta O O O O O O O O O O O Ta O O O O O Ba Ta", "tags": "0011100001111100010101111001100101010111011010111111001101100000000000111122222221121211112122221211111121212222222221211112222111221212111121111111111111111111111111111", "positions_angstrom": [[10.264, 2.8, 5.47], [2.263, 7.018, 7.015], [1.72, 7.232, 13.475], [7.131, 0.13, 12.097], [4.197, 7.228, 10.682], [3.798, 2.827, 8.26], [10.419, 5.594, 7.51], [8.931, 3.667, 5.979], [3.517, 6.931, 6.012], [5.065, 5.868, 10.674], [5.819, 2.353, 9.633], [4.447, 3.277, 9.6], [8.7, 3.896, 11.933], [4.354, 0.608, 10.583], [2.628, 7.058, 8.595], [5.298, 7.05, 7.835], [6.586, 6.3, 8.428], [7.784, 9.269, 12.567], [7.691, 7.498, 8.493], [9.119, 6.302, 10.567], [1.378, 5.684, 6.831], [1.076, 0.641, 12.436], [4.255, 1.12, 12.156], [9.298, 2.358, 9.993], [0.644, 0.219, 10.948], [4.754, 1.205, 6.318], [3.985, 2.627, 6.655], [6.94, 0.078, 10.489], [0.804, 9.978, 13.524], [5.816, 10.239, 8.289], [1.142, 0.468, 6.1], [5.248, 0.226, 16.65], [9.658, 3.0, 8.54], [4.48, 2.589, 12.951], [2.437, 2.69, 6.107], [2.507, 4.588, 13.044], [10.167, 6.987, 8.287], [9.06, 5.501, 11.978], [4.534, 4.875, 9.481], [5.594, 0.352, 12.773], [7.506, 3.908, 5.193], [1.833, 8.545, 10.573], [5.724, 0.681, 9.656], [3.308, 9.922, 7.41], [0.142, 2.017, 12.472], [5.055, 7.336, 6.248], [0.642, 9.464, 9.972], [9.073, 7.416, 9.394], [6.534, 6.041, 10.056], [8.083, 1.444, 12.31], [9.654, 8.809, 9.975], [1.555, 5.889, 12.61], [1.452, 8.335, 6.506], [1.031, 9.946, 8.507], [2.64, 7.22, 10.186], [3.396, 3.138, 10.851], [5.306, 8.948, 6.024], [1.95, 6.018, 11.016], [4.93, 4.979, 12.036], [5.923, 6.235, 5.383], [10.247, 4.506, 8.692], [1.723, 9.815, 7.085], [6.281, 4.722, 5.954], [6.855, 5.044, 7.443], [4.933, 3.802, 6.026], [8.547, 2.899, 7.362], [9.44, 5.187, 6.289], [0.447, 2.175, 7.955], [0.943, 2.064, 6.386], [4.836, 10.209, 6.983], [3.727, 3.882, 12.283], [9.243, 2.393, 11.643], [4.735, 9.534, 21.36], [0.757, -0.034, 17.623], [1.038, 5.949, 24.874], [1.033, 8.39, 24.936], [9.788, 2.003, 24.513], [2.784, 5.998, 22.915], [4.533, 5.948, 24.872], [2.785, 0.75, 22.931], [2.784, 7.244, 24.504], [8.847, 2.938, 17.687], [1.06, 6.422, 19.274], [9.784, 8.723, 23.122], [3.885, 2.753, 17.207], [6.287, 2.002, 24.513], [6.476, 7.66, 20.065], [6.058, 0.383, 20.51], [6.869, 9.256, 15.092], [2.647, 5.674, 20.47], [6.281, 6.002, 22.914], [9.78, 10.01, 18.991], [1.037, 4.585, 23.397], [2.785, 3.468, 23.116], [8.036, 8.391, 24.937], [1.035, 3.147, 24.932], [7.975, 10.076, 21.205], [9.785, 7.246, 24.506], [8.461, 4.54, 16.562], [2.104, 5.118, 16.844], [3.383, 7.605, 20.633], [4.682, 5.277, 21.151], [1.927, 8.893, 18.499], [9.724, 5.712, 20.456], [4.535, 9.837, 23.413], [1.152, 9.846, 21.25], [9.788, 5.998, 22.918], [9.933, 0.263, 20.859], [8.036, 9.838, 23.416], [6.286, 3.473, 23.118], [8.036, 0.705, 24.89], [2.786, 2.0, 24.514], [1.035, 9.837, 23.414], [9.789, 3.468, 23.114], [8.038, 4.585, 23.395], [1.038, 0.703, 24.89], [4.533, 8.389, 24.934], [2.84, 9.525, 20.162], [4.536, 0.703, 24.889], [10.426, 6.832, 16.598], [8.004, 4.761, 21.192], [5.465, 2.225, 20.642], [2.163, 1.028, 18.964], [6.286, 8.727, 23.126], [8.039, 3.148, 24.928], [6.286, 0.754, 22.931], [6.284, 7.245, 24.504], [2.496, 0.279, 16.431], [8.208, 8.452, 19.386], [10.064, 4.165, 18.939], [4.535, 4.584, 23.397], [2.784, 8.723, 23.122], [7.651, 2.711, 19.196], [9.786, 0.749, 22.932], [9.464, 7.802, 14.2], [8.033, 5.95, 24.868], [4.401, 0.03, 19.195], [1.114, 2.938, 19.266], [0.991, 4.777, 21.239], [9.475, 7.657, 20.658], [4.534, 3.146, 24.93], [6.392, 3.892, 20.184], [7.212, 10.248, 16.804], [5.272, 7.311, 21.405], [10.516, 5.444, 12.671], [0.554, 8.466, 14.706], [3.764, 0.96, 17.583], [1.816, 6.838, 17.522], [4.179, 9.028, 14.724], [7.346, 7.846, 13.866], [10.58, 2.029, 20.628], [8.457, 6.33, 18.769], [8.139, 8.393, 17.33], [7.895, 6.117, 12.872], [7.362, 6.639, 15.476], [3.575, 6.498, 18.291], [2.089, 7.966, 15.95], [8.053, 1.482, 16.526], [10.411, 9.656, 16.051], [10.67, 1.968, 17.661], [2.726, 0.777, 12.598], [4.034, 4.714, 17.436], [4.79, 5.068, 15.853], [2.813, 4.056, 19.314], [5.601, 4.606, 18.539], [6.992, 10.195, 18.837], [5.643, 7.5, 13.384], [6.73, 4.273, 14.464], [8.628, 6.47, 16.884]]}, "run_times": ["melt and quench of 2 cells with the learned potential PET-MAD, 64 runs (169 atoms): 2,035 to 5,130 s each on 4 vCPUs (AMD EPYC, Intel Xeon).", "r²SCAN relaxation, 128 runs (169 atoms): 124 to 1,449 s each on 16 vCPUs (AMD EPYC, Intel Xeon).", "HSE06 single point, 4 runs (169 atoms): 440 to 736 s each on 16 vCPUs (AMD EPYC, Intel Xeon)."]}